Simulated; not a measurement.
{"series": "Ni(EtCp)2* → Ni(cyclo[C(CHCH3)CHCHCHCH])(EtCp)* + H* (EtCp is ethylcyclopentadienyl, C7H9) on NiAl(110)", "what_changes": "the layer that covers the face", "about": "These values are gathered from the members' own records, and the series may have further members that aren't given here. A pair of members is compared in the methods that have both. The methods disagree on it if two put it in opposite orders, each by more than any stated margin, and it's otherwise too close to tell if one is within that margin. Signs are counted likewise. A percentage is null where the mean size is within the margin. Agreement between methods doesn't show that they're right.", "quantities": [{"quantity": "the top above the free molecule, in eV", "methods_and_checks": ["Plane-wave PAW DFT. rev-vdW-DF2 made the structures and vibrations, from starts that learned potentials proposed, and r²SCAN+rVV10, optB88-vdW and RPBE are single points on those structures. optB88-vdW is close kin to rev-vdW-DF2, so their agreement shows little. RPBE has no dispersion, so it binds large fragments too weakly, to the slab and to each other. A star marks what is adsorbed. Energies are electronic, with no zero-point energy unless they say so. PET-MAD ran with D3 dispersion. A covered cell keeps its whole layer, and no barrier to getting through that is counted. Against 15 barriers of small molecules on Ru, Rh, Ir and NiAl, derived from measurements (three are those of functionals that match molecular beams, one of them RPBE), the mean absolute error was 0.41 eV (46% of the mean size) in rev-vdW-DF2, 0.50 (55%) in r²SCAN+rVV10, 0.35 (39%) in optB88-vdW and 0.16 (18%) in RPBE. On average rev-vdW-DF2 put the 7 from the gas 0.56 eV (77%) too low, the 5 splittings on the surface 0.29 eV (31%) too low and the 3 recombinations 0.28 eV (22%) too high. In rev-vdW-DF2, 29 differences between them of over 0.2 eV (0.87 on average) were 58% off, and 86% had the right sign. So rev-vdW-DF2 missed our pass mark (0.2 eV and 25%, with differences under 50% off and 85% right in sign). RPBE met it. Trends between faces are barely tested. No measured case had a halogen, a precursor or a large ligand, or was on Mo or a silicide. That check is of clean faces. Among spectators only two values were checked, water's binding among O on Ru and CO's barrier to burning among O on Rh (with 0.44 of a layer, against the measured 0.5), and the mean absolute error was 0.18 eV (20% of the mean size) in rev-vdW-DF2, 0.33 (37%) in r²SCAN+rVV10, 0.18 (21%) in optB88-vdW and 0.27 (30%) in RPBE. These are too few for a pass."], "members": [{"member": "none", "rev-vdW-DF2": -0.17, "r²SCAN+rVV10": 0.09, "optB88-vdW": -0.19, "RPBE": 1.39}, {"member": "CH3CH(CH2)CH3*, 3 in the cell, or 1.8 a nm² (CH3CH(CH2)CH3 is isobutyl, C4H9)", "note": "Its own record lists doubts.", "rev-vdW-DF2": -0.39, "r²SCAN+rVV10": 0.12, "optB88-vdW": -0.65, "RPBE": 1.2}, {"member": "(EtCp)*, 4 in the cell, or 2.4 a nm² (EtCp is ethylcyclopentadienyl, C7H9)", "note": "Its own record lists doubts. ", "rev-vdW-DF2": 0.71, "r²SCAN+rVV10": 0.62, "optB88-vdW": 0.59, "RPBE": 3.39}, {"member": "C2H5*, 8 in the cell, or 4.9 a nm²", "rev-vdW-DF2": 0.04, "r²SCAN+rVV10": 0.34, "optB88-vdW": -0.34, "RPBE": 1.92}, {"member": "CH3*, 12 in the cell, or 7.3 a nm²", "rev-vdW-DF2": 0.36, "r²SCAN+rVV10": 0.56, "optB88-vdW": 0.18, "RPBE": 2.42}, {"member": "H*, 18 in the cell, or 11.0 a nm²", "rev-vdW-DF2": 0.25, "r²SCAN+rVV10": 0.46, "optB88-vdW": 0.08, "RPBE": 1.7}, {"member": "Al*, 20 in the cell, or 12.2 a nm²", "rev-vdW-DF2": -0.48, "r²SCAN+rVV10": -0.33, "optB88-vdW": -0.54, "RPBE": 1.15}, {"member": "Ni*, 36 in the cell, or 21.9 a nm²", "note": "Its own record lists doubts.", "rev-vdW-DF2": -1.77, "r²SCAN+rVV10": -1.54, "optB88-vdW": -1.71, "RPBE": 0.24}], "agreement": {"margin": 0.05, "all methods but RPBE": {"on_each_member's_sign": {"agree": 5, "disagree": 3}, "on_each_pair's_order": {"agree": 25, "disagree": 2, "too_close_to_tell": 1}}, "all methods": {"on_each_member's_sign": {"agree": 3, "disagree": 5}, "on_each_pair's_order": {"agree": 24, "disagree": 3, "too_close_to_tell": 1}}, "r²SCAN+rVV10 against rev-vdW-DF2": {"on_each_member's_sign": {"agree": 5, "disagree": 2, "too_close_to_tell": 1}, "on_each_pair's_order": {"agree": 27, "disagree": 0, "too_close_to_tell": 1}, "mean_difference": 0.221, "mean_absolute_difference_as_percent_of_the_mean_size": 46.8, "mean_absolute_difference_in_changes_between_members_as_percent_of_their_mean_size": 21.7}, "optB88-vdW against rev-vdW-DF2": {"on_each_member's_sign": {"agree": 7, "disagree": 0, "too_close_to_tell": 1}, "on_each_pair's_order": {"agree": 26, "disagree": 2}, "mean_difference": -0.141, "mean_absolute_difference_as_percent_of_the_mean_size": 30.0, "mean_absolute_difference_in_changes_between_members_as_percent_of_their_mean_size": 19.8}, "RPBE against rev-vdW-DF2": {"on_each_member's_sign": {"agree": 3, "disagree": 4, "too_close_to_tell": 1}, "on_each_pair's_order": {"agree": 26, "disagree": 1, "too_close_to_tell": 1}, "mean_difference": 1.86, "mean_absolute_difference_as_percent_of_the_mean_size": 356.4, "mean_absolute_difference_in_changes_between_members_as_percent_of_their_mean_size": 53.3}}}]}